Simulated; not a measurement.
{"formula": "ZrS2", "space_group": "P-3m1", "property": "self-trapping of a carrier as a small polaron", "of": {"carrier": "electron"}, "method": {"name": "r²SCAN+rVV10 supercell at one k-point, searched from several distortions in PBEsol, with the carrier's self-interaction avoided by taking its energy from an orbital of the distorted, neutral cell and its forces from a run with a twentieth of it", "program": "VASP 6.6.1, with our DFT code for the permittivities", "known_error": "In 34 cases in oxides and halides, of which only three were free holes, it agreed with measurement on whether a carrier traps itself."}, "notes": ["A starting distortion around a single atom was calculated for Zr, and for no other element.", "The remaining notes are on the crystal's structure and ground state.", "The gap in r²SCAN+rVV10 is typically 20 to 30% too narrow, by our tests."], "values": {"trapping_energy_eV": 0.0}, "structure": {"cell": {"a": 3.674, "c": 5.862}, "sites": [["Zr", "1a", 0, 0, 0], ["S", "2d", "1/3", "2/3", 0.2461]], "relaxed_in": "r²SCAN+rVV10", "starting_structure": "a calculated one from the Materials Project"}, "ground_state": {"method": "r²SCAN+rVV10", "program": "our DFT code", "energy_above_hull_meV_per_atom": 0, "magnetic_order": "none"}, "notes_on_the_results": {"notes": ["The supercell has 54 atoms, and its images lie 11.0 Å apart. In that cell, at one mean-value k-point, away from Γ, VASP relaxed two starting distortions with PBEsol, in which none bound the electron, and then the likeliest of them with r²SCAN+rVV10. In r²SCAN+rVV10, at that k-point, the undistorted cell's lowest empty orbital is 82% on Zr and 18% on S, counting only what lies within spheres about the atoms, which would miss much of it if it is s-like.", "No self-trapped electron was found. From the likeliest starting structure it spread too far to count as localised in both functionals, even when the forces that it exerts on the atoms were artificially increased. So the trapping energy is given as 0. A large polaron, wider than the cell, isn't ruled out."]}, "run_times": {"this_property": ["Our DFT code, r²SCAN single point, 2 runs (3 atoms): 5 s (144 k-points) and 6 s (700 k-points) on 4 vCPUs (AMD EPYC).", "Our DFT code, r²SCAN single point with band energies, 2 runs (3 atoms, 144 k-points): 3 s (bands at 41 k-points) and 6 s (bands at 127 k-points) on 4 vCPUs (AMD EPYC).", "Our DFT code, r²SCAN DFPT Γ-point phonons, permittivity and Born charges with their ground state (3 atoms, 288 k-points, 288-point k-mesh for the density and further k-points of its own for the field's response): 17 s on 4 vCPUs (AMD EPYC)."]}}